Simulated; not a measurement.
{"formula": "La2Cr3Si4", "space_group": "P2_1/c", "property": "Bader charges", "method": {"name": "r²SCAN, with Bader's analysis of the density", "program": "our DFT code", "known_error": "In our tests on over 100 crystals, our DFT code's and VASP's mean charges of an element differed by 0.01 e in the median, and by about 0.3 e at most, in perchlorates, where our DFT code's match a calculation with all the electrons."}, "notes": ["Sites are numbered by element in the order of the structure's list, and are given only where an element's atoms differ by 0.05 e or more.", "A Bader charge is not an oxidation state: in a salt it's usually smaller, and in an alloy it also counts how the atoms share the space.", "Our own script averages the atoms' charges, and gives any maximum of the density on a bond between two like atoms of a non-metal or metalloid to those atoms.", "Electrons between the atoms, as in an electride, count as an atom's unless the density has a maximum there.", "The remaining notes are on the crystal's structure and ground state.", "r²SCAN puts the magnetic metals Cr, Fe and Co too low in energy beside many of their compounds, so one that has been made can seem unstable, most of all where that element is among its competing phases.", "r²SCAN can give a metal moments that are too large, or that the real one lacks, and can choose the wrong order.", "r²SCAN's large moments on Cr made several metals' volumes over 5% too large in our tests."], "caution": "The crystal's structure or ground state is in some doubt; see the notes after the results.", "structure": {"cell": {"a": 7.992, "b": 6.467, "c": 8.07, "beta": 118.86}, "sites": [["La", "4e", 0.329, 0.1895, 0.4795], ["Cr", "2a", 0, 0, 0], ["Cr", "4e", 0.1723, 0.6709, 0.2636], ["Si", "4e", -0.004, 0.644, 0.9036], ["Si", "4e", 0.3358, 0.658, 0.6088]], "relaxed_in": "r²SCAN", "starting_structure": "a guess, made by putting other elements into a known structure and scaling its cell"}, "values": {"mean_charges_e": {"La": 1.46, "Cr": 0.49, "Si": -1.1}, "charges_of_unlike_sites_e": {"Cr1": 0.54, "Cr2": 0.47, "Si1": -0.98, "Si2": -1.21}, "mean_basin_volumes_Å3": {"La": 23.2, "Cr": 14.1, "Si": 23.5}}, "ground_state": {"method": "r²SCAN", "program": "our DFT code", "energy_above_hull_meV_per_atom": 209, "magnetic_order": "antiferromagnetic", "kind_of_order_is_decided_in_this_method": false}, "notes_on_the_results": {"notes": ["The remaining notes are on the crystal's structure and ground state.", "The crystal's relaxation moved far from the starting structure.", "The magnetic order is undecided, since the lowest states are too close to rank with confidence."]}, "run_times": {"this_property": ["Our DFT code, r²SCAN single point with Bader charges (36 atoms, 128 k-points, spin-polarised): 2.2 min on 16 vCPUs (AMD EPYC)."]}}